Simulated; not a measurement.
{"formula": "TiAu", "space_group": "P4/nmm", "property": "relaxed structure and ground state", "method": {"name": "OFR2", "program": "VASP 6.6.1", "in_general": "The crystal is relaxed with density functional theory in VASP, a plane-wave PAW code, using OFR2, a meta-GGA functional that takes the density's Laplacian in place of the orbitals' kinetic energy, with spin. DFT starts from a learned potential's guess (PET-MAD or PET-OMat) where that lies near the starting structure, and from the starting structure too where the guess goes far. A few collinear magnetic orders are tried wherever a moment survives, and the relaxation keeps the starting symmetry unless such an order lowers it. All this is at 0 K, for perfectly ordered crystals, without zero-point energy, spin–orbit coupling, a Hubbard U or long-range dispersion forces. VASP gives the energies, forces and stresses, and our own optimiser moves the atoms and the cell, with the stress corrected for the finite cutoff. In our tests 14 of 17 magnets with up to four atoms gave a result, for 4 to 38 core-hours each, and most larger ones hadn't after three hours on 16 CPUs. Its stress missed its energy's slope by enough to move the volumes of elemental H, Mn and Fe by 4 to 5%, and its forces on Zr were noisy by up to 0.08 eV/Å. Two elements that it doesn't take here converged in it to energies that seem too low by over 0.1 eV per atom, and a compound could do the same.", "caveats": ["In our tests this functional took one or more elements, which it isn't run on, to energies that seem too low by over 0.1 eV per atom. A compound could do the same."]}, "values": {"volume_Å3_per_atom": 16.54, "density_g_per_cm3": 12.29, "formation_energy_eV_per_atom": -0.47, "band_gap_eV": 0.0, "magnetic_order": "none"}, "structure": {"origin_choice": 2, "cell": {"a": 3.31, "c": 6.038}, "sites": [["Ti", "2c", 0.25, 0.25, 0.1363], ["Au", "2c", 0.25, 0.25, 0.6391]], "relaxed_in": "OFR2", "starting_structure": "a calculated one from the Materials Project", "before_relaxation": {"space_group": "P4/nmm", "origin_choice": 2, "cell": {"a": 3.322, "c": 6.103}, "sites": [["Ti", "2c", 0.25, 0.25, 0.1355], ["Au", "2c", 0.25, 0.25, 0.6397]]}}, "notes_on_the_results": {"notes": ["Relaxed TiAu: space group P4/nmm, 4 atoms in the primitive cell, 16.54 Å³ per atom, 12.29 g/cm³", "Neighbours: Ti has 6 Au (4 at 2.71, 1 at 3.00 and 1 at 3.04 Å) and 8 Ti (4 at 2.86 and 4 at 3.31 Å). Au has 6 Ti (4 at 2.71, 1 at 3.00 and 1 at 3.04 Å) and 4 Au at 2.88 Å.", "Formation energy: −0.470 eV per atom, from hcp Ti (space group P6_3/mmc) and fcc Au (space group Fm-3m).", "Magnetism: no moments. No lower state came from starting with parallel spins.", "Band gap (OFR2): none, so it is a metal. The density of states at the Fermi level, averaged over about 0.1 eV, is 0.52 per eV per atom."]}, "run_times": {"this_calculation": ["VASP, OFR2 single point, 3 runs (4 atoms, light settings): from 54 s (64 k-points, spin-polarised) to 2.1 min (384 k-points, spin-polarised) on 4 vCPUs (AMD EPYC), summing to 4.1 min.", "The learned potential PET-OMat, finite-difference Hessian to precondition DFT's relaxation, 2 runs (4 atoms): 9 to 10 s each on 4 vCPUs.", "VASP, OFR2 relaxation (4 atoms, 294 k-points, 4 steps): 3.4 min on 4 vCPUs (AMD EPYC).", "VASP, OFR2 relaxation (4 atoms, 1,536 k-points, 3 steps): 3.6 min on 16 vCPUs (AMD EPYC).", "VASP, OFR2 single point with band energies (4 atoms, 648 k-points, bands at 165 k-points): 1.8 min on 16 vCPUs (AMD EPYC).", "Together these used 2.0 vCPU-hours."]}}